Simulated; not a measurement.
{"step": "AlH(EtCp)* → Al(EtCp)* + H*", "abbreviations": {"EtCp": "ethylcyclopentadienyl, C7H9"}, "face": "Ni₂Al₃(10-11)", "about": "Part of a network of reactions for the thermal atomic layer deposition of Ni2Al3 on itself. The slab was cut from the crystal at rev-vdW-DF2's lattice (a = 4.023, c = 4.895 Å), and is 8.5 Å thick, with its lowest 56% of atoms held and Al outermost. In rev-vdW-DF2 it had the lowest surface energy of 27 endings of 9 low-index faces that aren't polar, each in its smallest cell, at chemical potentials midway between those of the film's equilibria with its two neighbouring solids. In rev-vdW-DF2's tests of this slab with Cl, CO and an adatom, a finer k-mesh than the energies' moved an energy of adsorption by up to 0.01 eV (0.9%), a wider cell (where the site was the same) by 0.01 eV (0.9%), and more held layers by 0.04 eV (2.9%), where the percentages are of those energies' mean size.", "method": "Plane-wave PAW DFT in our DFT code. rev-vdW-DF2 made the structures and vibrations, from starts that learned potentials proposed, and r²SCAN+rVV10, optB88-vdW and RPBE are single points on those structures. optB88-vdW is close kin to rev-vdW-DF2, so their agreement shows little, and RPBE has no dispersion, so it binds large fragments too weakly. A star marks what is adsorbed. Each fragment is alone in its cell on a clean face, where a film that grows is crowded and rough. Energies are electronic, with no zero-point energy unless they say so. The slab is Al60Ni30, with its lowest 50 atoms held, in a cell of 1.21 nm² by 27.5 Å, with a dipole correction. Its k-mesh is 2×2 shifted for structures and 3×3 for energies, which are extrapolated from a Gaussian smearing of 0.2 eV. Each energy had a search for lower electronic states. rev-vdW-DF2's also tested for a magnet, and the other methods have spin only where it found one. Wavenumbers are with the slab held still, so by the reduced mass the stretch of a bond to one of its atoms is too low, by up to about half where that atom is much the lighter. Reactants and products are each at their lowest found, and apart, from runs that aren't among those timed here. Atoms count as bonded within 1.22 times the sum of their covalent radii plus 0.1 Å, and hollows of different stacking aren't told apart.", "search": "The learned potential PET-MAD began 18 scans and 40 guesses with the bonds half made, and refined the lowest, which it also tried at 24 other places. Another learned potential climbed from 32 copies of the lowest tops. DFT tried 4 of the lowest paths, and a lower one may exist. Moves between sites and conformers are taken to be faster than the step. One calculator jumped between all these structures, which is the likely cause of any warning on its trajectory's energy.", "known_errors": ["Against 15 barriers of small molecules on Ru, Rh, Ir and NiAl, derived from measurements (three are those of functionals that match molecular beams, one of them RPBE), the mean absolute error was 0.41 eV (46% of the mean size) in rev-vdW-DF2, 0.50 (55%) in r²SCAN+rVV10, 0.35 (39%) in optB88-vdW and 0.16 (18%) in RPBE. On average rev-vdW-DF2 put the 7 from the gas 0.56 eV (77%) too low, the 5 splittings on the surface 0.29 eV (31%) too low and the 3 recombinations 0.28 eV (22%) too high. In rev-vdW-DF2, 29 differences between them of over 0.2 eV (0.87 on average) were 58% off, and 86% had the right sign. So rev-vdW-DF2 missed our pass mark (0.2 eV and 25%, with differences under 50% off and 85% right in sign). RPBE met it. Trends between faces are barely tested. No measured case had a halogen, a precursor or a large ligand, or was on Mo or a silicide.", "In all 26 whole reactions that were checked against tabulated enthalpies (of metal halides, carbonyls and RuO₄), all four methods put the way from the gaseous precursor to the film too far uphill, by a mean 1.6 to 1.9 eV a molecule (47% to 57% of the mean size). Their spread doesn't show this error, and how it's shared among the steps is unknown.", "A random 162 steps were searched again on PET-MAD alone, about three times as hard and from another seed. In rev-vdW-DF2 its top was over 0.1 eV lower (about 14% of a typical barrier) in 24, and that much higher in 11. Only 10 of the lower ones were converged saddles that lead to the products, and those were at most 0.5 eV lower.", "As a test of the program alone, VASP made r²SCAN+rVV10 single points on the same structures for 1099 steps of smaller fragments without spin. Its barriers differed from our DFT code's by a mean 0.004 eV (0.6% of their mean size), and by at most 0.03."], "outcome": "The top is a saddle that was converged on DFT's forces, with a negative curvature along its mode. DFT relaxations from its two sides gave the structures before and after it. Those could stop at 0.05 eV/Å, so either may be a shelf and no true minimum.", "top_above_the_reactants_eV": {"rev-vdW-DF2": 0.07, "r²SCAN+rVV10": 0.16, "optB88-vdW": 0.06, "RPBE": 0.02, "range": "0.14 eV, of values near zero (0.10 eV without RPBE)"}, "reaction_energy_eV": {"rev-vdW-DF2": -0.22, "r²SCAN+rVV10": -0.22, "optB88-vdW": -0.22, "RPBE": -0.32, "range": "0.10 eV, 41% of their mean size (0.00 eV without RPBE)", "signs": "agree"}, "rates": {"about": "By transition-state theory, at kT/h over the highest in free energy of the top and the two sides, with no tunnelling, diffusion or count of equivalent paths. Where two fragments meet, a constant is per site, and is to be multiplied by both coverages. The adsorbate's atoms vibrate harmonically on a rigid slab, with imaginary modes and those under 50 cm⁻¹ raised to that, which understates the entropy of what is loosely bound.", "°C": [200, 300, 400], "forward": {"rev-vdW-DF2_zero_point_change_to_the_top_eV": -0.03, "rev-vdW-DF2_prefactor_over_the_top_at_300_°C_per_s": "4.4e+12", "log10_rate_constant_per_s": {"rev-vdW-DF2": [12.2, 12.3, 12.4], "r²SCAN+rVV10": [11.2, 11.5, 11.7], "optB88-vdW": [12.3, 12.4, 12.5], "RPBE": [12.8, 12.8, 12.8], "range": [1.6, 1.3, 1.1], "range_without_RPBE": [1.1, 0.9, 0.8]}}, "backward": {"rev-vdW-DF2_zero_point_change_to_the_top_eV": 0.0, "rev-vdW-DF2_prefactor_over_the_top_at_300_°C_per_s": "2.2e+12", "log10_rate_constant_per_s": {"rev-vdW-DF2": [9.2, 9.7, 10.1], "r²SCAN+rVV10": [8.2, 8.9, 9.4], "optB88-vdW": [9.4, 9.9, 10.3], "RPBE": [8.7, 9.3, 9.8], "range": [1.2, 1.0, 0.9], "range_without_RPBE": [1.2, 1.0, 0.9]}}}, "in_rev-vdW-DF2": {"apart": {"AlH(EtCp)*": "Al to 2 Al; H to 1 Al", "Al(EtCp)*": "Al to 4 Al", "H*": "H to 1 Al"}, "along_the_path": {"before": {"eV_against_the_top_on_the_structures_mesh": -0.08, "parting_Al1–H18_Å": 1.89, "bonded": "Al to 3 Al; H to 1 Al"}, "top": {"eV_against_the_top_on_the_structures_mesh": 0.0, "parting_Al1–H18_Å": 2.7, "bonded": "Al to 2 Al; H to 1 Al"}, "after": {"eV_against_the_top_on_the_structures_mesh": -0.13, "parting_Al1–H18_Å": 4.28, "bonded": "Al to 4 Al; H to 1 Al"}}, "at_the_top": {"bonds_to_the_slab_Å": {"Al1–Al(s)": [2.67, 2.69], "H18–Al(s)": [1.64]}, "own_bonds_Å": {"C2–C6": 1.53, "Al1–C9": 2.32, "C6–C9": 1.5, "Al1–C10": 2.23, "C9–C10": 1.43, "Al1–C12": 2.22, "C10–C12": 1.43, "Al1–C14": 2.27, "C12–C14": 1.42, "Al1–C16": 2.31, "C9–C16": 1.43, "C14–C16": 1.42}, "bader_charge_e": -0.77, "bader_charges_e": {"Al1": 0.77, "C2": 0.03, "C6": 0.06, "C9": -0.16, "C10": -0.26, "C12": -0.24, "C14": -0.21, "C16": -0.21}, "work_function_eV": {"clean": 3.87, "with_it": 3.58}, "largest_move_of_a_slab_atom_Å": 0.4, "wavenumbers_cm-1": "36i 35 43 47 70 90 116 180 215 229 249 319 399 417 427 459 584 587 618 758 780 791 838 847 873 906 974 1020 1040 1048 1057 1066 1196 1218 1250 1300 1343 1361 1367 1394 1419 1444 1447 1469 1633 2892 2929 2935 2991 3008 3126 3138 3146 3154", "structure_Å": "Al1 0.00 0.00 2.37; C2 -2.34 -2.90 3.98; H3 -3.31 -3.41 3.87; H4 -1.84 -3.31 4.87; H5 -1.73 -3.16 3.10; C6 -2.54 -1.39 4.08; H7 -3.18 -1.16 4.95; H8 -3.10 -1.04 3.20; C9 -1.27 -0.60 4.21; C10 0.06 -1.12 4.29; H11 0.34 -2.17 4.30; C12 0.97 -0.02 4.36; H13 2.06 -0.09 4.41; C14 0.21 1.18 4.30; H15 0.60 2.19 4.28; C16 -1.16 0.82 4.19; H17 -2.00 1.51 4.07; H18 1.78 -1.98 1.87; Al(s) -1.53 -0.26 0.17; Al(s) 1.25 0.64 0.09; Al(s) 1.83 -2.26 0.25"}}, "run_times": ["a search for a fragment's poses with the learned potential PET-MAD (108 atoms): 844 s on 16 vCPUs (AMD EPYC).", "a search for a step's saddles with the learned potential PET-MAD (108 atoms): 2,236 s on 16 vCPUs (Intel Xeon).", "rev-vdW-DF2 search for a saddle and its ends in our DFT code, with the learned potential PET-MAD choosing the steps, 2 runs (108 atoms): 355 to 921 s each on 16 vCPUs (AMD EPYC).", "rev-vdW-DF2 relaxation of a slab in our DFT code (90 atoms): 31 s on 16 vCPUs (AMD EPYC).", "rev-vdW-DF2 single point on a slab in our DFT code, with a search for lower electronic states, 3 runs (90 to 108 atoms): 22 to 587 s each on 16 vCPUs (AMD EPYC, Intel Xeon).", "r²SCAN+rVV10 single point on a slab in our DFT code, with a search for lower electronic states, 2 runs (90 to 108 atoms): 195 to 209 s each on 16 vCPUs (Intel Xeon).", "optB88-vdW single point on a slab in our DFT code, with a search for lower electronic states, 2 runs (90 to 108 atoms): 54 to 123 s each on 16 vCPUs (AMD EPYC, Intel Xeon).", "RPBE single point on a slab in our DFT code, with a search for lower electronic states, 2 runs (90 to 108 atoms): 39 to 205 s each on 16 vCPUs (AMD EPYC, Intel Xeon).", "searches for saddles and their ends with a learned potential, and not DFT (108 atoms): 25 s on one shared H100.", "rev-vdW-DF2 force constants of an adsorbate by finite differences in our DFT code, 3 runs (108 atoms): 514 to 721 s each on 16 vCPUs (AMD EPYC, Intel Xeon)."]}